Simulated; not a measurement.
{"film": "amorphous CaMgSi₂O₆", "gas": "HF", "bond": "Mg–O", "reaction": "Mg–O + HF → Mg–F + H–O", "method": "Plane-wave PAW DFT in VASP 6.6.1, at Γ, in fixed periodic cells with one molecule and no spin. The learned potential PET-MAD, with D3(BJ), proposed paths from each bond's roomiest sides, chose the bonds that DFT repeats, and chose the optimiser's steps. r²SCAN+rVV10 converged every minimum and saddle on its own forces at 400 eV, and relaxed down both sides of each saddle. Vibrations, and the energies that an outcome or a doubt quotes, are also at those settings. The other energies are single points at those structures, at 600 eV and with harder PAW datasets for most non-metals, in r²SCAN+rVV10, r²SCAN, rev-vdW-DF2 and PBE0-D3(BJ), of which the last three may prefer other structures. The top and the products were also tried as a triplet and with opposed spins, in r²SCAN+rVV10.", "cells": "The film is modelled by 6 periodic cells, with no surface, which were chosen from 8 for a low energy, a wide gap and few dangling bonds. First the learned potential PET-MAD-S 1.6 quenched them from the melt at a median of about 70 K/ps, with springs to keep hot anions from pairing. r²SCAN, in an earlier build of our DFT code, then aged each by keeping whichever of over 100 local disturbances lowered it, and r²SCAN+rVV10 relaxed it to zero stress. This record uses 3 of them, with their atoms relaxed again in VASP.", "atoms_in_a_cell": {"Ca": 11, "Mg": 11, "O": 66, "Si": 22}, "check_against_measurements": "These reactions missed our check against the literature, which is thin, and covers only H₂O and H₂ at Si–O, Ge–O, Si–Si and Si–N. With zero-point energies, r²SCAN+rVV10's lowest energies of reaction were 0.5 to 1.6 eV under four measured enthalpies, in silica, a sodium silicate and amorphous silicon, with one sign right. That mean error of 1.1 eV, or 530% of their size, misses both our first mark of 35% and the looser 0.3 eV that replaced it. Looking afterwards, we found each measured value between our lowest and typical ones, so these quickly made cells' most strained bonds are probably weaker than those that such measurements see. Only two of three measured orders were right, as H₂ came out harder to free from silicon than from its nitride. Two barriers met their mark of 25% on average, which says little: H₂'s release from silicon was 36% too high, and SiO₂'s typical barrier for H₂O matched a value that a model only extrapolates from the growth of cracks.", "known_errors": "In 14 such reactions of small molecules, all four functionals put the top too low against CCSD(T), by 0.16 to 0.23 eV on average (12 to 18%). So their agreement doesn't bound the error, and a rate may be 10³ to 10⁴ times too high at 25 °C, though tunnelling would raise the true one. Their energies of reaction were 0.03 to 0.05 eV off (4 to 8%). At 26 bonds in films, none of them a sulphide or selenide, our second DFT code agreed in r²SCAN+rVV10 to about 0.01 eV (1 to 2%). So did a 2×2×2 mesh, but for In₂O₃ and silicon's Si–Si, where it was 0.05 to 0.08 eV higher (3 to 13%). The search can miss the molecule's lowest pose near a bond, which leaves a barrier too low. The rest is by the learned potential. In a cell twice as wide, tops moved by 0.05 eV on average (3%) and products by 0.08 eV (13%), mostly down. The choice of random bonds leaves a typical value unsure by about 0.2 eV (11% of a top, and 27% of an energy of reaction), and a lowest value depends on these cells' few most strained bonds. The search is less sure in a film with a metal. In three of six such cases, twice the effort found a top or products 0.3 to 0.4 eV lower (about half the lowest values' mean size). It moved medians by up to 0.4 eV (45% of their mean size) for H₂O, and by up to 1.9 eV (160%) for HBr in Al₂O₃, so a large molecule's typical values in a dense film mean little.", "definitions": "The molecule H–Y splits across one of the film's bonds M–X, to give M–Y and X–H. Here M is Mg, X is O, and Y is the molecule's F. At a metal, Y usually ends among several cations, of which M is only one and needn't be the nearest, so a film's different bonds can give much the same products. Energies over the free gas include the strain of making room in a cell of fixed volume, which a surface would spare, and which can outweigh the bonds' own energies in a dense film or for a large molecule. The molecule reacts alone, inside the film. A second molecule, a surface, a charge or a radical can lower the barrier greatly. Other reactions, as where H goes to an atom that isn't bonded to M, weren't searched, and may be easier or end lower. These products too may lie lower once they have moved further apart. The top is the path's highest saddle, and the barrier counts from the lowest minimum found before it, which is usually the intact molecule near the bond or bound to M. Its way through the film to that minimum isn't included, and may be the slower step. The potential also proposed other forms of the molecule and of the products near the path's two ends, and the ways between those and the path weren't followed. The energy of reaction is that of the products' lowest form found. Where the film relaxed lower once the gas was taken away, energies count from that. Rates are for one bond, by harmonic transition-state theory, with no tunnelling or back reaction. Only the molecule, M, X and X's own H vibrate, none more softly than 60 cm⁻¹. A prefactor goes with the barrier as given, and so holds the zero-point term. The rate at 1 bar is the rate once there times the chance that a molecule is there, in equilibrium with an ideal gas, and free energies have each gas at 1 bar. The film needn't last at these temperatures.", "search": "The cells have 151 such bonds. The potential searched 24 at random, and 24 more whose tops or products were their cell's lowest in a quicker look at the rest. At the random ones it found the molecule falling apart once it was put there at 8, the molecule splitting at another bond first at 6, a saddle at 4, products that didn't last at 3, other bonds reacting too or instead at 2 and no path at 1. Those counts aren't DFT's.", "summary_eV": {"the lowest top over the free gas": {"note": "Of the 7 bonds studied, the molecule falls apart with no barrier once it's put there at 5, falls apart from a start with the bond already open at 1 and splits at another bond first at 1. The lowest start from which it falls apart lies about 1.0 eV under the free gas, in r²SCAN+rVV10. By the potential, the molecule splits at another bond first at 6 of 24 random bonds, so it may have easier ways to react."}, "the barrier at the bond with the lowest top": {"note": "Of the 7 bonds studied, the molecule falls apart with no barrier once it's put there at 5, falls apart from a start with the bond already open at 1 and splits at another bond first at 1. By the potential, the molecule splits at another bond first at 6 of 24 random bonds, so it may have easier ways to react."}, "the lowest energy of reaction": {"r²SCAN+rVV10": -1.9, "r²SCAN": -1.71, "rev-vdW-DF2": -1.57, "PBE0-D3(BJ)": -1.64, "note": "M and X stay bonded."}, "a typical top over the free gas": {"note": "Of the 3 typical bonds studied, the molecule falls apart with no barrier once it's put there at 2 and falls apart from a start with the bond already open at 1."}, "a typical barrier": {"note": "None is given at a metal, where it would mostly measure dragging a bound molecule from another cation to a crowded bond."}, "a typical energy of reaction": {"r²SCAN+rVV10": -0.59, "r²SCAN": -0.42, "rev-vdW-DF2": -0.32, "PBE0-D3(BJ)": -0.43, "note": "It's over 3 bonds. The potential found a path of this reaction's own at only 12 of 24 random bonds. M and X stay bonded at 2 of them."}}, "methods_agree_on": {"the sign of the lowest energy of reaction": true, "the sign of a typical energy of reaction": true, "the order of their energies of reaction": true}, "bonds": [{"cell": 1, "atoms_M_and_X": [17, 61], "chosen_for": "a low top", "outcome": "Once put beside the bond, the molecule falls apart with no barrier. It was let go from a structure that the potential had relaxed with the molecule held together, which is no minimum, and which r²SCAN+rVV10 at 400 eV puts about 0.6 eV under the free gas. The products' lowest form is 0.31 eV under the path's own end. M and X stay bonded in the products.", "over_the_free_gas_and_the_bare_film_eV": {"products": {"r²SCAN+rVV10": -1.25, "r²SCAN": -1.06, "rev-vdW-DF2": -1.01, "PBE0-D3(BJ)": -1.0}}, "r²SCAN+rVV10": {"zero-point_energies_to_add_eV": {"products": 0.11}, "bare_film": {"M's_neighbours_Å": "O 1.90, O 1.98, O 2.05, O 2.10", "X's_neighbours_Å": "Si 1.58, Mg 1.90", "angles_at_X_from_M_degrees": [141], "distances_Å": {"M–X": 1.9}, "Bader_charges": {"M": 1.69, "X": -1.61}, "gap_at_Γ_eV": {"r²SCAN+rVV10": 4.73, "PBE0-D3(BJ)": 6.69}}, "products": {"distances_Å": {"M–X": 2.18, "M–Y": 1.83, "Y–H": 3.31, "X–H": 1.01}, "Bader_charges": {"M": 1.7, "X": -1.51, "Y": -0.85, "H": 0.66}, "Y's_neighbours_Å": "Mg 1.83, Ca 2.19", "other_bonds_changed": {"made": {"Ca–O": 1, "Ca–F(Y)": 1}, "parted": {"Ca–O": 2, "Mg–O": 1}}, "gap_at_Γ_eV": {"r²SCAN+rVV10": 4.48, "PBE0-D3(BJ)": 6.43}}, "atoms_about_M_in_the_products_Å": "Mg(M) 0.00 0.00 0.00; F(Y) -0.59 -1.68 -0.40; O 1.72 0.98 0.09; O -1.28 0.41 1.55; O(X) -0.25 0.15 -2.16; O 1.33 -1.08 1.48; H(H) 0.58 0.46 -2.64; Si 2.52 -0.07 1.11; Ca 0.44 -3.21 0.78; O -3.18 -1.22 0.50; Si -1.62 -0.03 -3.05; O -2.88 0.12 -2.08; O -1.65 -2.68 2.09; Ca 3.41 0.46 -1.74; Si -2.78 -2.79 0.92; O 2.00 0.62 -3.49; O -2.24 -3.68 -0.34; O 0.24 -4.08 -1.50; O -1.77 -1.40 -3.91; O -1.67 1.25 -4.09; Si 1.66 -0.34 -4.68; O 0.19 0.02 -5.31", "rates": {"25 °C": {"free_energy_of_reaction_eV": -0.72}, "400 °C": {"free_energy_of_reaction_eV": -0.13}, "900 °C": {"free_energy_of_reaction_eV": 0.63}}}}, {"cell": 1, "atoms_M_and_X": [19, 74], "chosen_for": "low products", "outcome": "Once put beside the bond, the molecule falls apart with no barrier. It was let go from a structure that the potential had relaxed with the molecule held together, which is no minimum, and which r²SCAN+rVV10 at 400 eV puts about 0.3 eV under the free gas. M and X stay bonded in the products.", "over_the_free_gas_and_the_bare_film_eV": {"products": {"r²SCAN+rVV10": -1.9, "r²SCAN": -1.71, "rev-vdW-DF2": -1.57, "PBE0-D3(BJ)": -1.64}}, "r²SCAN+rVV10": {"zero-point_energies_to_add_eV": {"products": 0.11}, "bare_film": {"M's_neighbours_Å": "O 1.91, O 1.93, O 1.98, O 2.13, O 2.25", "X's_neighbours_Å": "Si 1.62, Mg 1.91, Ca 2.45", "angles_at_X_from_M_degrees": [98, 123], "distances_Å": {"M–X": 1.91}, "Bader_charges": {"M": 1.68, "X": -1.62}, "gap_at_Γ_eV": {"r²SCAN+rVV10": 4.73, "PBE0-D3(BJ)": 6.69}}, "products": {"distances_Å": {"M–X": 2.01, "M–Y": 2.04, "Y–H": 2.89, "X–H": 0.98}, "Bader_charges": {"M": 1.7, "X": -1.52, "Y": -0.86, "H": 0.68}, "Y's_neighbours_Å": "Mg 2.04, Ca 2.22, Ca 2.43", "other_bonds_changed": {"made": {"Ca–O": 3, "Ca–F(Y)": 2}, "parted": {"Ca–O(X)": 1, "Ca–O": 2, "Mg–O": 1}}, "gap_at_Γ_eV": {"r²SCAN+rVV10": 4.55, "PBE0-D3(BJ)": 6.52}}, "atoms_about_M_in_the_products_Å": "Mg(M) 0.00 0.00 0.00; O 1.78 -0.70 0.57; O -1.02 -0.42 1.67; O(X) 0.62 0.33 -1.88; F(Y) -1.66 0.88 -0.80; O -0.34 -2.04 -0.63; O 0.71 2.03 0.49; H(H) 0.88 1.24 -2.15; Ca 1.97 -2.18 -1.13; Si -0.06 -0.58 -3.10; O -1.58 -1.13 -2.71; Mg -3.02 -0.68 1.27; Ca -1.15 3.02 -1.09; O -2.99 -1.60 -0.44; Si 2.18 2.65 0.14; O 2.93 1.91 -1.13; O 1.02 -1.72 -3.37; O -3.83 1.05 0.75; Ca -3.73 0.19 -1.88; O 0.50 3.07 -2.84; O -0.26 0.47 -4.30; Si 3.67 1.04 -2.31; O 3.12 1.17 -3.82; Mg -0.09 2.44 -4.58", "rates": {"25 °C": {"free_energy_of_reaction_eV": -1.37}, "400 °C": {"free_energy_of_reaction_eV": -0.79}, "900 °C": {"free_energy_of_reaction_eV": -0.05}}}}, {"cell": 2, "atoms_M_and_X": [12, 66], "chosen_for": "being typical", "outcome": "Once put beside the bond, the molecule falls apart with no barrier. It was let go from a structure that the potential had relaxed with the molecule held together, which is no minimum, and which r²SCAN+rVV10 at 400 eV puts about 0.4 eV over the free gas. M and X stay bonded in the products.", "over_the_free_gas_and_the_bare_film_eV": {"products": {"r²SCAN+rVV10": -0.46, "r²SCAN": -0.28, "rev-vdW-DF2": -0.24, "PBE0-D3(BJ)": -0.31}}, "r²SCAN+rVV10": {"zero-point_energies_to_add_eV": {"products": 0.12}, "bare_film": {"M's_neighbours_Å": "O 1.92, O 1.95, O 1.99, O 2.00", "X's_neighbours_Å": "Si 1.61, Mg 1.92, Ca 2.43", "angles_at_X_from_M_degrees": [128, 133], "distances_Å": {"M–X": 1.92}, "Bader_charges": {"M": 1.68, "X": -1.62}, "gap_at_Γ_eV": {"r²SCAN+rVV10": 4.63, "PBE0-D3(BJ)": 6.59}}, "products": {"distances_Å": {"M–X": 2.04, "M–Y": 2.04, "Y–H": 2.02, "X–H": 0.99}, "Bader_charges": {"M": 1.7, "X": -1.53, "Y": -0.88, "H": 0.68}, "Y's_neighbours_Å": "Mg 2.04, Ca 2.20, Mg 2.25, Ca 2.90", "other_bonds_changed": {"made": {"Ca–F(Y)": 1, "Mg–F(Y)": 1, "Mg–O": 2}, "parted": {"Ca–O": 1}}, "gap_at_Γ_eV": {"r²SCAN+rVV10": 4.55, "PBE0-D3(BJ)": 6.51}}, "atoms_about_M_in_the_products_Å": "Mg(M) 0.00 0.00 0.00; O 0.07 1.24 -1.47; O -1.43 -1.16 -0.71; O(X) 0.50 0.82 1.80; F(Y) -1.51 1.22 0.65; O 1.96 -0.65 -0.23; H(H) 0.22 1.74 1.55; Si -0.53 2.74 -1.63; Ca -3.26 -0.08 0.41; Si 1.73 0.88 2.93; O 0.75 3.37 1.28; O 2.60 -0.42 2.74; Ca -1.51 0.60 3.48; O -1.89 3.24 -0.95; Si 2.37 3.06 1.09; Mg -2.47 3.23 0.95; O 2.61 2.23 2.56; O -3.08 2.03 2.40; O 0.78 0.99 4.24", "rates": {"25 °C": {"free_energy_of_reaction_eV": 0.08}, "400 °C": {"free_energy_of_reaction_eV": 0.68}, "900 °C": {"free_energy_of_reaction_eV": 1.45}}}}, {"cell": 2, "atoms_M_and_X": [17, 35], "chosen_for": "being typical", "outcome": "With the bond already open, the molecule falls apart. It was let go from a structure that the potential had relaxed with the molecule held together, which is no minimum, and which r²SCAN+rVV10 at 400 eV puts about 0.2 eV over the free gas. ", "over_the_free_gas_and_the_bare_film_eV": {"products": {"r²SCAN+rVV10": -0.91, "r²SCAN": -0.74, "rev-vdW-DF2": -0.58, "PBE0-D3(BJ)": -0.72}}, "r²SCAN+rVV10": {"zero-point_energies_to_add_eV": {"products": 0.12}, "bare_film": {"M's_neighbours_Å": "O 1.90, O 1.98, O 2.14, O 2.14", "X's_neighbours_Å": "Si 1.65, Mg 2.04, Mg 2.14, Mg 2.28", "angles_at_X_from_M_degrees": [88, 116, 133], "distances_Å": {"M–X": 2.14}, "Bader_charges": {"M": 1.7, "X": -1.65}, "gap_at_Γ_eV": {"r²SCAN+rVV10": 4.63, "PBE0-D3(BJ)": 6.59}}, "products": {"distances_Å": {"M–X": 3.17, "M–Y": 1.92, "Y–H": 2.56, "X–H": 0.99}, "Bader_charges": {"M": 1.7, "X": -1.53, "Y": -0.87, "H": 0.66}, "Y's_neighbours_Å": "Mg 1.87, Mg 1.92", "other_bonds_changed": {"made": {"Ca–O": 2, "Mg–F(Y)": 1, "Mg(M)–O": 1, "Mg–O(X)": 1}, "parted": {"Ca–O": 2, "Mg–O(X)": 1}}, "gap_at_Γ_eV": {"r²SCAN+rVV10": 4.64, "PBE0-D3(BJ)": 6.59}}, "atoms_about_M_in_the_products_Å": "Mg(M) 0.00 0.00 0.00; F(Y) -1.20 1.34 0.68; O 0.17 0.37 -1.92; O 0.65 -1.24 1.40; O -1.63 -1.21 -0.01; O 2.29 0.55 -0.18; H(H) -0.71 -0.45 2.44; Si -2.48 -1.13 1.34; O 1.09 2.96 -0.29; O(X) -1.68 -0.46 2.65; Si 1.44 -2.18 2.47; Mg -2.60 2.49 0.24; O -0.04 0.75 3.87; O -2.98 2.04 -1.63; O -2.56 -2.68 1.79; O -3.88 -0.34 1.43; Mg -1.91 1.50 3.44; O -1.46 3.22 2.53; O 1.03 -1.91 4.01; Mg -0.62 -1.08 4.72", "rates": {"25 °C": {"free_energy_of_reaction_eV": -0.37}, "400 °C": {"free_energy_of_reaction_eV": 0.22}, "900 °C": {"free_energy_of_reaction_eV": 0.98}}}}, {"cell": 2, "atoms_M_and_X": [21, 71], "chosen_for": "a low top", "outcome": "By DFT, the molecule splits at another bond first, so only these products are given, as DFT relaxed them from the potential's. M and X stay bonded in the products.", "over_the_free_gas_and_the_bare_film_eV": {"products": {"r²SCAN+rVV10": -1.55, "r²SCAN": -1.36, "rev-vdW-DF2": -1.3, "PBE0-D3(BJ)": -1.36}}, "r²SCAN+rVV10": {"zero-point_energies_to_add_eV": {"products": 0.11}, "bare_film": {"M's_neighbours_Å": "O 1.92, O 2.00, O 2.01, O 2.02, O 2.28", "X's_neighbours_Å": "Si 1.62, Mg 2.00, Mg 2.01, Ca 2.99", "angles_at_X_from_M_degrees": [93, 113, 118], "distances_Å": {"M–X": 2.0}, "Bader_charges": {"M": 1.69, "X": -1.62}, "gap_at_Γ_eV": {"r²SCAN+rVV10": 4.63, "PBE0-D3(BJ)": 6.59}}, "products": {"distances_Å": {"M–X": 2.15, "M–Y": 1.91, "Y–H": 2.87, "X–H": 1.01}, "Bader_charges": {"M": 1.7, "X": -1.54, "Y": -0.86, "H": 0.66}, "Y's_neighbours_Å": "Mg 1.88, Mg 1.91", "other_bonds_changed": {"made": {"Mg–F(Y)": 1}}, "gap_at_Γ_eV": {"r²SCAN+rVV10": 4.63, "PBE0-D3(BJ)": 6.59}}, "atoms_about_M_in_the_products_Å": "Mg(M) 0.00 0.00 0.00; F(Y) -0.28 -1.73 0.75; O 0.40 0.78 1.71; O -1.99 0.39 -0.23; O 0.60 1.72 -1.10; O(X) 2.00 -0.77 -0.07; O 0.24 -0.81 -2.24; H(H) 2.12 -1.46 -0.80; Mg 1.25 -2.58 1.45; O 2.84 1.68 0.44; Si 3.36 0.18 0.01; O -0.33 -3.45 -1.18; O 2.59 -2.59 -1.90; Mg 1.77 -1.67 -3.40; O 3.93 0.23 -1.48; O 4.30 -0.29 1.20; O 2.96 -3.29 0.65; O 0.18 -4.10 2.18; Si 3.43 -3.57 -0.88", "rates": {"25 °C": {"free_energy_of_reaction_eV": -1.02}, "400 °C": {"free_energy_of_reaction_eV": -0.43}, "900 °C": {"free_energy_of_reaction_eV": 0.33}}}}, {"cell": 2, "atoms_M_and_X": [21, 87], "chosen_for": "a low top", "outcome": "Once put beside the bond, the molecule falls apart with no barrier. It was let go from a structure that the potential had relaxed with the molecule held together, which is no minimum, and which r²SCAN+rVV10 at 400 eV puts about 1.0 eV under the free gas. M and X stay bonded in the products.", "over_the_free_gas_and_the_bare_film_eV": {"products": {"r²SCAN+rVV10": -1.6, "r²SCAN": -1.4, "rev-vdW-DF2": -1.35, "PBE0-D3(BJ)": -1.35}}, "r²SCAN+rVV10": {"zero-point_energies_to_add_eV": {"products": 0.1}, "bare_film": {"M's_neighbours_Å": "O 1.92, O 2.00, O 2.01, O 2.02, O 2.28", "X's_neighbours_Å": "Si 1.59, Mg 1.92, Ca 2.35", "angles_at_X_from_M_degrees": [119, 131], "distances_Å": {"M–X": 1.92}, "Bader_charges": {"M": 1.69, "X": -1.6}, "gap_at_Γ_eV": {"r²SCAN+rVV10": 4.63, "PBE0-D3(BJ)": 6.59}}, "products": {"distances_Å": {"M–X": 2.1, "M–Y": 2.01, "Y–H": 1.7, "X–H": 0.99}, "Bader_charges": {"M": 1.7, "X": -1.53, "Y": -0.86, "H": 0.69}, "Y's_neighbours_Å": "Mg 1.95, Mg 2.01", "other_bonds_changed": {"made": {"Ca–O": 1, "Mg–F(Y)": 1}}, "gap_at_Γ_eV": {"r²SCAN+rVV10": 4.71, "PBE0-D3(BJ)": 6.67}}, "atoms_about_M_in_the_products_Å": "Mg(M) 0.00 0.00 0.00; O 1.81 -0.72 0.42; F(Y) -0.52 -1.55 1.17; O 0.54 1.78 -0.90; O -2.02 0.42 -0.11; O(X) 0.06 0.69 1.98; O 0.16 -0.74 -2.04; H(H) -0.42 -0.16 2.14; Mg 1.21 -2.41 1.48; Si -0.46 2.09 2.69; O -0.34 -3.32 -0.93; O -0.69 3.32 1.70; Ca 2.41 0.60 3.04; O 1.77 -1.59 3.29; O -1.78 1.86 3.53; O 0.87 2.30 3.66; O 0.14 -3.97 2.30", "rates": {"25 °C": {"free_energy_of_reaction_eV": -1.08}, "400 °C": {"free_energy_of_reaction_eV": -0.5}, "900 °C": {"free_energy_of_reaction_eV": 0.24}}}}, {"cell": 3, "atoms_M_and_X": [12, 45], "chosen_for": "being typical", "outcome": "Once put beside the bond, the molecule falls apart with no barrier. It was let go from a structure that the potential had relaxed with the molecule held together, which is no minimum, and which r²SCAN+rVV10 at 400 eV puts about 0.1 eV over the free gas. M and X stay bonded in the products.", "over_the_free_gas_and_the_bare_film_eV": {"products": {"r²SCAN+rVV10": -0.41, "r²SCAN": -0.24, "rev-vdW-DF2": -0.15, "PBE0-D3(BJ)": -0.25}}, "r²SCAN+rVV10": {"zero-point_energies_to_add_eV": {"products": 0.1}, "bare_film": {"M's_neighbours_Å": "O 1.92, O 1.96, O 1.97, O 1.99", "X's_neighbours_Å": "Si 1.65, Mg 1.97, Mg 2.06", "angles_at_X_from_M_degrees": [112, 125], "distances_Å": {"M–X": 1.97}, "Bader_charges": {"M": 1.68, "X": -1.64}, "gap_at_Γ_eV": {"r²SCAN+rVV10": 4.42, "PBE0-D3(BJ)": 6.39}}, "products": {"distances_Å": {"M–X": 2.23, "M–Y": 2.09, "Y–H": 1.37, "X–H": 1.03}, "Bader_charges": {"M": 1.69, "X": -1.56, "Y": -0.84, "H": 0.68}, "Y's_neighbours_Å": "Mg 2.09, Ca 2.26", "other_bonds_changed": {"made": {"Ca–F(Y)": 1}}, "gap_at_Γ_eV": {"r²SCAN+rVV10": 4.65, "PBE0-D3(BJ)": 6.62}}, "atoms_about_M_in_the_products_Å": "Mg(M) 0.00 0.00 0.00; O 0.19 -1.25 1.46; O -1.87 0.39 0.32; O -0.61 -0.93 -1.65; F(Y) 2.09 0.03 -0.11; H(H) 1.72 1.29 -0.50; O(X) 0.92 1.87 -0.78; Si 0.76 -1.55 -2.19; O 1.60 -2.32 -1.09; O 1.70 -0.36 -2.79; Mg 1.07 1.54 -2.88; Si 0.89 3.42 -0.06; O 2.71 -0.32 2.32; O -0.71 3.58 -0.13; Ca 3.63 -0.95 -1.45; O 1.44 3.64 1.42; O 3.82 1.82 1.28; Si 4.12 0.25 1.77; O 1.74 4.40 -0.97; O 4.78 -0.55 0.52", "rates": {"25 °C": {"free_energy_of_reaction_eV": 0.11}, "400 °C": {"free_energy_of_reaction_eV": 0.71}, "900 °C": {"free_energy_of_reaction_eV": 1.48}}}}], "run_times": ["r²SCAN+rVV10 relaxation of the film alone, in VASP, 3 runs (110 atoms): 243 to 399 s each on 16 vCPUs (Intel Xeon).", "a search for the reaction's paths with the learned potential PET-MAD and D3(BJ), 3 runs (112 atoms): 4,024 to 11,185 s each on 8 vCPUs (AMD EPYC, Intel Xeon).", "r²SCAN+rVV10 search for the saddle and its two sides, in VASP, with the learned potential PET-MAD choosing the steps, 7 runs (112 atoms): 450 to 3,478 s each on 16 vCPUs (AMD EPYC).", "r²SCAN+rVV10 relaxation of the products, in VASP, with the learned potential PET-MAD choosing the steps, 7 runs (112 atoms): 191 to 713 s each on 16 vCPUs (AMD EPYC, Intel Xeon).", "single points in r²SCAN+rVV10, then rev-vdW-DF2, then r²SCAN, then PBE0-D3(BJ), in VASP, 11 runs (2 to 112 atoms): 238 to 2,417 s each on 16 vCPUs (AMD EPYC, Intel Xeon).", "r²SCAN+rVV10 vibrations of the reacting atoms, by finite differences, in VASP, 14 runs (110 to 112 atoms): 546 to 2,124 s each on 16 vCPUs (AMD EPYC, Intel Xeon).", "r²SCAN+rVV10 single points with no spin, opposed spins and as a triplet, in VASP, 7 runs (112 atoms): 601 to 1,161 s each on 16 vCPUs (AMD EPYC, Intel Xeon).", "r²SCAN+rVV10 relaxation of the film once the gas is taken out, in VASP, with the learned potential PET-MAD choosing the steps, 7 runs (110 atoms): 291 to 1,252 s each on 16 vCPUs (AMD EPYC, Intel Xeon).", "r²SCAN+rVV10 relaxation and vibrations of the free gas, in VASP (2 atoms): 341 s on 16 vCPUs (Intel Xeon)."]}